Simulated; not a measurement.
{"formula": "Cs3Ru2Cl9", "space_group": "P6_3/mmc", "property": "orbital make-up of the electronic states", "method": {"name": "r²SCAN+rVV10, with Löwdin's projections of the states", "program": "our DFT code", "known_error": "In our tests on 61 crystals, our DFT code and VASP agreed within 0.05 eV on a centre and 1 point on a share nine times in ten, but another choice of orbitals often changes a share by 10 to 60% of itself, and typically moves a centre by 0.1 eV, or by 0.3 for an early metal's d and 0.7 for a metal's p."}, "notes": ["Our DFT code projects the states on free atoms' orbitals, made orthogonal by Löwdin's method, and our own script averages over energy, so counts and shares are approximate.", "A shell's centre is the mean energy of the middle 80% of its filled states, over all its element's atoms, and its marks are the means around their 10% and 90% points. Its count includes its share of the bonds, so a formally empty shell has one too.", "Energies are from the valence-band top, and states are counted down to −12 eV, or −17 for Cs 5p and Cl 3p. A shell may have gaps between its marks, so its centre is a mean and needn't be a level. Weight in a distant band can pull a mark far out, and the centre too.", "The shares of the highest filled and the lowest empty state are means over any states that are degenerate with them. Those within 0.3 eV can differ, since a flatter band nearby can outweigh that state.", "The rest of the states lies in shells that aren't named, such as most elements' outer s, or in no orbital, as between the atoms. Most metals' empty p shells aren't projected on, so their neighbours' counts and shares take in part of that weight.", "The empty d shell of Cs isn't projected on, so the other atoms' shares take in part of that weight.", "These states are calculated without spin–orbit coupling, which would split Cs 5p."], "caution": "The crystal's structure or ground state is in some doubt; see the notes after the results.", "structure": {"cell": {"a": 7.183, "c": 17.314}, "sites": [["Cs", "2b", 0, 0, 0.25], ["Cs", "4f", "1/3", "2/3", 0.0756], ["Ru", "4f", "1/3", "2/3", 0.6736], ["Cl", "6h", 0.506, 0.012, 0.25], ["Cl", "12k", 0.1799, 0.3598, 0.595]], "relaxed_in": "r²SCAN+rVV10", "starting_structure": "a measured one from the Crystallography Open Database"}, "values": {"filled_shells": {"Cs 5p": {"electrons_per_atom": 6.0, "centre_eV": -7.13, "lower_mark_eV": -7.3, "upper_mark_eV": -6.4}, "Ru 4d": {"electrons_per_atom": 6.6, "centre_eV": -2.31, "lower_mark_eV": -5.2, "upper_mark_eV": -0.1}, "Cl 3p": {"electrons_per_atom": 5.4, "centre_eV": -2.98, "lower_mark_eV": -5.1, "upper_mark_eV": -1.3}}, "shares_within_0.3_eV_of_the_valence_band_top_percent": {"Ru 4d": 69, "Cl 3p": 29, "the rest": 2}, "shares_within_0.3_eV_of_the_conduction_band_bottom_percent": {"Ru 4d": 76, "Cl 3p": 22, "the rest": 2}, "shares_of_the_highest_filled_state_percent": {"Ru 4d": 71, "Cl 3p": 28, "the rest": 1}, "shares_of_the_lowest_empty_state_percent": {"Ru 4d": 77, "Cl 3p": 20, "the rest": 3}}, "ground_state": {"method": "r²SCAN+rVV10", "program": "our DFT code", "energy_above_hull_meV_per_atom": 0, "magnetic_order": "none"}, "notes_on_the_results": {"notes": ["The highest energy at which Cs 5p holds most of the states is −6.95 eV, and the next band begins 1.05 eV above that.", "The remaining notes are on the crystal's structure and ground state.", "At its size, the gap in r²SCAN+rVV10 is typically 20 to 40% too narrow, by our tests, and can be under half the real one."]}, "run_times": {"this_property": ["Our DFT code, r²SCAN+rVV10 single point with density of states (28 atoms, 75 k-points, 324-point k-mesh for the density of states): 45 s on 16 vCPUs (AMD EPYC)."]}}